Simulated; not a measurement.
{"formula": "Dy3CuGeSe7", "space_group": "P6_3", "property": "point defect", "of": {"defect": "Cu vacancy"}, "method": {"name": "r²SCAN supercell at one k-point, searched from several starting structures in PBEsol, corrected for its size, and set against HSE06's band edges", "program": "VASP 6.6.1, with our DFT code for the band edges and the permittivity, and pydefect 0.10.1 for the correction", "known_error": "This sort of defect wasn't checked systematically, but donors' levels deeper than 0.1 eV were 0.4 eV from measured ones on average, and anion vacancies' 0.6 eV, and localised holes were up to 0.8 eV too deep; formation energies were 0.5 eV off for Schottky and Frenkel pairs, nearly all in halides, and a like calculation of neutral oxygen vacancies was 0.8 eV off."}, "notes": ["Charges from +1 to −1 were calculated, in a supercell of 48 atoms whose images lie 10.2 Å apart. There, at one mean-value k-point, away from Γ, VASP relaxed nine defect structures with PBEsol, and then, with r²SCAN, the best at each charge that the defect held. A relaxation stops, often at its first step in the second functional, once it is predicted to gain under 4 meV more in the first or 8 meV in the second, and that gain is counted. One that runs out of steps may have up to 50 meV left. The size correction (after Kumagai and Oba) uses a static permittivity of 16.3 to 16.6 by axis.", "Aligned by the mean electrostatic potential, HSE06's valence-band top lies 0.38 eV below r²SCAN's, and its conduction-band bottom 0.18 eV above r²SCAN's, whose gap is 1.48 eV with the supercell's settings. The 4f electrons of Dy are held in the core, so any band edge, level or trapping that they would bring is left out. Unless it is said below, a deep level stays put while those edges move, so its depth changes by that edge's shift.", "The remaining notes are on the crystal's structure and ground state.", "Dy is calculated as trivalent, with its 4f electrons held in the core, so their moment and levels are left out. Its PAW file is pslibrary's, regenerated with an added f projector that was set by agreement with VASP.", "r²SCAN puts Cu's and Ag's filled d levels too high, so such a compound's gap is typically 0.6 to 1.1 eV too narrow, and can close."], "caution": "Some of these results are doubtful; see the notes after them.", "values": {"host_band_gap_eV": 2.04, "stable_charges": [0, -1], "further_charges_may_be_stable": true, "transition_levels": [{"charges": "0/-1", "above_valence_band_eV": 0.23, "below_conduction_band_eV": 1.81}], "formation_energy_with_fermi_level_at_valence_band_top_eV": {"+1": 1.16, "0": 1.16, "-1": 1.39}, "formation_energy_with_fermi_level_in_mid_gap_eV": 0.37, "growth_for_these_energies": {"favours_the_defect": "most", "chemical_potentials_from_elements_at_0_K_eV": {"Cu": -0.2}, "in_equilibrium_with": ["the phases into which the crystal would decompose, in its place", "elemental Ge", "solid GeSe₂ from the Materials Project", "solid Cu₅Ge₂Se₇ (structure by analogy)"]}, "unpaired_electrons": {"0": 1, "-1": 0}}, "structure": {"cell": {"a": 10.234, "c": 6.168}, "sites": [["Dy", "6c", 0.1411, 0.3574, 0], ["Cu", "2a", 0, 0, 0.4271], ["Ge", "2b", "1/3", "2/3", 0.5832], ["Se", "2b", "1/3", "2/3", 0.2031], ["Se", "6c", 0.0931, 0.5719, 0.746], ["Se", "6c", 0.107, 0.262, 0.4485]], "relaxed_in": "r²SCAN", "starting_structure": "a measured one from the Crystallography Open Database"}, "ground_state": {"method": "r²SCAN", "program": "our DFT code", "energy_above_hull_meV_per_atom": 7, "magnetic_order_without_4f_moments": "none"}, "notes_on_the_results": {"notes": ["At the level (0/−1) the hole is localised on a single Se (one with 4 Dy neighbours). Its energy is taken from the orbital that it empties, in the distorted cell with that orbital filled, since r²SCAN would spread it out, and moves with the valence-band top from r²SCAN to HSE06. In our tests holes that spread this far over their neighbours came out 0.2 to 0.3 eV too deep in a cell of the usual size. So this acceptor may really be shallow. It isn't known whether the defect can turn positive, since no starting structure put a second hole into the first one's distortion.", "At a charge of −1, its 3 nearest Se (at first 2.34 Å away) move about 0.05 Å inwards. At a charge of 0 the defect has the localised hole. 40% of its orbital is on one Se, with 14% on another Se nearby. The first Se's 4 bonds to Dy, of 2.81 to 3.42 Å, lengthen by between 0.04 and 0.28 Å. The Se moves 0.20 Å relative to those neighbours.", "At a charge of +1 it or the atoms near it can rearrange, but the best such structure that was found misses being stable by 0.00 eV where it comes nearest: its 3 nearest Se (at first 2.34 Å away) move by up to 0.2 Å outwards and 0.8 Å inwards, and two Se have formed a bond of 2.44 Å.", "These energies put the crystal 7 meV per atom above its competing phases of other formulas, which is within the functional's error, so it is taken as level with them, which narrows the chemical potentials' range or fixes them.", "The following capture's numbers are only for information, and aren't settled, since the carrier is loosely trapped, and in GaN such a one's emission came out 0.8 eV too low. At a charge of 0 the defect can capture an electron from the conduction-band bottom, which frees 1.81 eV. The atoms then move, by 4.3 amu^½ Å in mass-weighted distance, and give 0.34 eV to phonons, so the emission peaks at 1.47 eV. Of that relaxation, 0.12 eV is the correction for the cell's size, mostly for the ions' polarisation beyond it. The motion and its forces are only those within the cell. By the forces that set off that motion, the phonons' mean energy is 16 meV, and so the Huang–Rhys factor is 22. That makes the band 0.17 eV wide at half its height in the cold, and 0.32 eV at 300 K. The two states' parabolas cross 1.6 eV up, which is the classical barrier to capture without light. Any error in HSE06's gap passes into these energies.", "With the Fermi level less than 0.65 eV below the conduction-band bottom its energy is below zero, so it would form until it had pushed the Fermi level back."]}, "run_times": {"this_property": ["Our DFT code, r²SCAN single point (24 atoms, 36 k-points): 47 s on 4 vCPUs (AMD EPYC).", "Our DFT code, HSE06 single point with band energies (24 atoms, 45 k-points, bands at 2 k-points): 5.0 min on 32 vCPUs (AMD EPYC).", "Our DFT code, r²SCAN single point with band energies (24 atoms, 45 k-points, bands at 4 k-points): 56 s on 4 vCPUs (AMD EPYC).", "Our DFT code, r²SCAN DFPT Γ-point phonons, permittivity and Born charges with their ground state (24 atoms, 45 k-points, 288-point k-mesh for the field's response in a reduced basis): 59 min on 16 vCPUs (AMD EPYC).", "pydefect, finite-size charge corrections, 15 runs: 2 to 4 s each on 4 vCPUs (AMD EPYC), summing to 42 s.", "Its runs, timed or not, include those on the perfect crystal, and any on an element, but not those behind its hull of competing phases."]}}